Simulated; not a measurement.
{"material": "Ag(001) on V-ended SrVO₃(001) (cubic perovskite structure)", "family": "metal films on metallic oxides", "design": {"metal": "Ag(001)", "substrate": "SrVO3(001):V"}, "interface": "Ag(001) on V-ended SrVO₃(001) (cubic perovskite structure)", "metal_structure": "fcc", "model": "A clean film on a clean face, at 0 K. It is strained to a common cell with at least six of its atoms to a layer, and never to a smaller one or a multiple of that, even where the two lattices match, so it usually meets the face at many different sites. The work of adhesion is the work to part them, or twice the metal's surface energy if that is less. The contact angle follows from it by the Young–Dupré equation.", "method": "r²SCAN+rVV10 with PAW at 450 eV, in the DFT code. The learned potential PET-MAD searched for the face's reconstruction and the film's placing, and DFT relaxed the lowest that it found, with the ceramic's lower half held and the film's outer layers rigid. There is no dipole correction. Each material's crystal and surface energy, and an insulator's band edges, were calculated once beforehand, and aren't among this design's timed runs.", "check_against_measurements": {"summary": "No measurement of wetting was found for these crystals, so the values are unchecked. On insulating oxides and halides, the same method's changes were 0.73 J/m² off, against 0.84 for predicting none.", "properties": {}}, "warnings": ["This face's ending names its highest atoms, or an ionic crystal's highest cation, which needn't make up its whole outer plane."], "caution": "Some of these results are doubtful; see the notes after them.", "work_of_adhesion_J_per_m2": 0.98, "work_to_part_J_per_m2": 0.98, "work_to_part_before_sides_relax_J_per_m2": 1.07, "work_to_part_by_PET_MAD_J_per_m2": 0.52, "given_back_as_sides_relax_J_per_m2": {"film": 0.06, "ceramic": 0.03}, "contact_angle_degrees": 104, "metal_surface_energy_J_per_m2": 1.29, "ceramic_surface_energy_mean_of_both_faces_J_per_m2": 1.51, "first_layer_above_highest_ceramic_atom_angstrom": 2.41, "first_layer_to_nearest_ceramic_atom": {"Ag–Sr": {"least_angstrom": 4.37, "mean_angstrom": 4.6, "film_atoms": 9, "film_atoms_near_the_least": 7, "near_means_within_angstrom": 0.35}, "Ag–O": {"least_angstrom": 2.4, "mean_angstrom": 2.54, "film_atoms": 9, "film_atoms_near_the_least": 9, "near_means_within_angstrom": 0.35}, "Ag–V": {"least_angstrom": 2.79, "mean_angstrom": 2.98, "film_atoms": 9, "film_atoms_near_the_least": 7, "near_means_within_angstrom": 0.35}}, "in_the_top_angstrom_of_a_cell_of_the_bare_face": "2 O and 1 V", "area_angstrom2": 72.9, "film_principal_strains": [-0.0125, -0.0125], "angle_as_laid_between_film_shortest_in_plane_bond_and_face_shortest_repeat_degrees": 26.6, "k_mesh": [3, 3, 1], "crystals": ["SrVO₃ is indexed in Pm-3m, with a = 3.818 Å, as DFT relaxed it. It started from the Crystallography Open Database's entry 1512117, which PET-MAD relaxed first."], "structure_relaxed_by_PET_MAD": {"cell_angstrom": [[3.818, 7.636, 0.0], [-7.636, 3.818, 0.0], [0.0, 0.0, 29.412]], "elements": ["Sr", "Sr", "Sr", "Sr", "Sr", "O", "O", "O", "O", "O", "V", "V", "V", "V", "V", "O", "O", "O", "O", "O", "O", "O", "O", "O", "O", "Sr", "Sr", "Sr", "Sr", "Sr", "O", "O", "O", "O", "O", "V", "V", "V", "V", "V", "O", "O", "O", "O", "O", "O", "O", "O", "O", "O", "Sr", "Sr", "Sr", "Sr", "Sr", "O", "O", "O", "O", "O", "V", "V", "V", "V", "V", "O", "O", "O", "O", "O", "O", "O", "O", "O", "O", "Ag", "Ag", "Ag", "Ag", "Ag", "Ag", "Ag", "Ag", "Ag", "Ag", "Ag", "Ag", "Ag", "Ag", "Ag", "Ag", "Ag", "Ag", "Ag", "Ag", "Ag", "Ag", "Ag", "Ag", "Ag", "Ag", "Ag", "Ag", "Ag", "Ag", "Ag", "Ag", "Ag", "Ag", "Ag", "Ag"], "positions_angstrom": [[-3.818, 3.818, 5.658], [-3.818, 7.636, 5.658], [0.0, 0.0, 5.658], [0.0, 3.818, 5.658], [0.0, 7.636, 5.658], [-1.909, 5.727, 5.5], [-1.909, 9.545, 5.5], [-5.726, 5.727, 5.5], [1.909, 5.727, 5.5], [-1.909, 1.909, 5.5], [-1.908, 5.727, 7.398], [-1.908, 9.545, 7.398], [-5.726, 5.727, 7.398], [1.909, 5.727, 7.398], [-1.908, 1.909, 7.398], [-3.818, 5.727, 7.411], [-3.818, 9.545, 7.411], [0.0, 1.909, 7.411], [0.0, 5.727, 7.411], [-3.818, 1.909, 7.411], [-1.908, 3.818, 7.411], [-1.908, 7.636, 7.411], [-5.726, 3.818, 7.411], [-5.726, 7.636, 7.411], [1.909, 7.636, 7.411], [-3.818, 3.818, 9.326], [-3.818, 7.636, 9.326], [0.0, 0.0, 9.326], [0.0, 3.818, 9.326], [0.0, 7.636, 9.326], [-1.909, 5.727, 9.326], [-1.909, 9.545, 9.326], [-5.727, 5.727, 9.326], [1.909, 5.727, 9.326], [-1.909, 1.909, 9.326], [-1.911, 5.723, 11.243], [-1.91, 9.549, 11.241], [-5.731, 5.728, 11.249], [1.909, 5.728, 11.245], [-1.907, 1.908, 11.246], [-3.82, 5.727, 11.253], [-3.817, 9.546, 11.244], [-0.0, 1.91, 11.25], [0.0, 5.727, 11.251], [-3.817, 1.91, 11.253], [-1.908, 3.816, 11.246], [-1.909, 7.636, 11.254], [-5.727, 3.821, 11.247], [1.908, 3.82, 11.253], [1.91, 7.637, 11.25], [-3.819, 3.82, 13.206], [-3.824, 7.65, 13.191], [-7.634, 3.818, 13.217], [-0.015, 3.822, 13.212], [-0.004, 7.635, 13.19], [-1.91, 5.704, 13.161], [-1.912, 9.559, 13.16], [-5.738, 5.73, 13.181], [1.92, 5.732, 13.17], [-1.899, 1.905, 13.183], [-1.938, 5.764, 14.999], [-1.91, 9.551, 14.997], [-5.731, 5.754, 15.02], [1.88, 5.73, 15.01], [-1.918, 1.901, 15.02], [-3.818, 5.77, 15.087], [-3.793, 9.543, 15.093], [0.001, 1.914, 15.128], [0.006, 5.731, 15.07], [-3.825, 1.869, 15.086], [-1.946, 3.803, 15.107], [-1.907, 7.62, 15.039], [-5.694, 3.824, 15.098], [-5.74, 7.646, 15.103], [1.922, 7.63, 15.114], [-3.85, 13.385, 17.602], [-1.469, 11.744, 17.565], [-6.263, 14.988, 17.573], [-5.418, 10.964, 17.614], [-3.039, 9.354, 17.63], [-7.843, 12.546, 17.541], [-2.257, 15.788, 17.628], [0.136, 14.16, 17.55], [-4.672, 17.345, 17.648], [-4.339, 15.318, 19.699], [-1.89, 13.837, 19.663], [0.681, 12.669, 19.799], [-5.817, 12.897, 19.658], [-3.37, 11.414, 19.689], [-0.763, 10.23, 19.784], [-6.96, 10.284, 19.823], [-4.543, 8.814, 19.834], [-1.944, 7.63, 19.648], [-3.85, 13.362, 21.875], [-1.304, 12.089, 21.875], [-6.395, 14.634, 21.875], [-5.122, 10.817, 21.875], [-2.577, 9.544, 21.875], [-7.667, 12.089, 21.875], [-2.577, 15.907, 21.875], [-0.032, 14.634, 21.875], [-5.122, 17.18, 21.875], [-4.486, 15.271, 23.912], [-1.941, 13.998, 23.912], [0.605, 12.726, 23.912], [-5.758, 12.726, 23.912], [-3.213, 11.453, 23.912], [-0.668, 10.18, 23.912], [-7.031, 10.18, 23.912], [-4.486, 8.908, 23.912], [-1.941, 7.635, 23.912]]}, "structure_relaxed_by_DFT": {"cell_angstrom": [[3.818, 7.636, 0.0], [-7.636, 3.818, 0.0], [0.0, 0.0, 29.412]], "elements": ["Sr", "Sr", "Sr", "Sr", "Sr", "O", "O", "O", "O", "O", "V", "V", "V", "V", "V", "O", "O", "O", "O", "O", "O", "O", "O", "O", "O", "Sr", "Sr", "Sr", "Sr", "Sr", "O", "O", "O", "O", "O", "V", "V", "V", "V", "V", "O", "O", "O", "O", "O", "O", "O", "O", "O", "O", "Sr", "Sr", "Sr", "Sr", "Sr", "O", "O", "O", "O", "O", "V", "V", "V", "V", "V", "O", "O", "O", "O", "O", "O", "O", "O", "O", "O", "Ag", "Ag", "Ag", "Ag", "Ag", "Ag", "Ag", "Ag", "Ag", "Ag", "Ag", "Ag", "Ag", "Ag", "Ag", "Ag", "Ag", "Ag", "Ag", "Ag", "Ag", "Ag", "Ag", "Ag", "Ag", "Ag", "Ag", "Ag", "Ag", "Ag", "Ag", "Ag", "Ag", "Ag", "Ag", "Ag"], "positions_angstrom": [[-3.818, 3.818, 5.658], [-3.818, 7.636, 5.658], [0.0, 0.0, 5.658], [0.0, 3.818, 5.658], [0.0, 7.636, 5.658], [-1.909, 5.727, 5.5], [-1.909, 9.545, 5.5], [-5.726, 5.727, 5.5], [1.909, 5.727, 5.5], [-1.909, 1.909, 5.5], [-1.908, 5.727, 7.398], [-1.908, 9.545, 7.398], [-5.726, 5.727, 7.398], [1.909, 5.727, 7.398], [-1.908, 1.909, 7.398], [-3.818, 5.727, 7.411], [-3.818, 9.545, 7.411], [0.0, 1.909, 7.411], [0.0, 5.727, 7.411], [-3.818, 1.909, 7.411], [-1.908, 3.818, 7.411], [-1.908, 7.636, 7.411], [-5.726, 3.818, 7.411], [-5.726, 7.636, 7.411], [1.909, 7.636, 7.411], [-3.818, 3.818, 9.326], [-3.818, 7.636, 9.326], [0.0, 0.0, 9.326], [0.0, 3.818, 9.326], [0.0, 7.636, 9.326], [-1.909, 5.727, 9.326], [-1.909, 9.545, 9.326], [-5.727, 5.727, 9.326], [1.909, 5.727, 9.326], [-1.909, 1.909, 9.326], [-1.91, 5.723, 11.221], [-1.908, 9.548, 11.22], [-5.729, 5.728, 11.228], [1.909, 5.727, 11.225], [-1.908, 1.907, 11.226], [-3.82, 5.726, 11.241], [-3.818, 9.546, 11.238], [-0.0, 1.909, 11.244], [-0.0, 5.726, 11.239], [-3.817, 1.909, 11.24], [-1.91, 3.815, 11.236], [-1.909, 7.635, 11.243], [-5.727, 3.821, 11.237], [1.907, 3.818, 11.242], [1.91, 7.636, 11.242], [-3.82, 3.82, 13.186], [-3.819, 7.646, 13.172], [-7.631, 3.818, 13.193], [-0.012, 3.819, 13.191], [-0.004, 7.63, 13.172], [-1.912, 5.705, 13.136], [-1.906, 9.562, 13.137], [-5.731, 5.731, 13.161], [1.913, 5.727, 13.148], [-1.907, 1.904, 13.161], [-1.928, 5.747, 14.957], [-1.905, 9.543, 14.956], [-5.729, 5.753, 14.985], [1.896, 5.729, 14.971], [-1.916, 1.893, 14.983], [-3.817, 5.77, 15.069], [-3.804, 9.543, 15.058], [-0.002, 1.91, 15.088], [-0.005, 5.727, 15.049], [-3.823, 1.866, 15.071], [-1.95, 3.81, 15.077], [-1.91, 7.63, 15.0], [-5.693, 3.821, 15.075], [-5.743, 7.642, 15.088], [1.92, 7.628, 15.087], [-3.843, 13.374, 17.488], [-1.424, 11.844, 17.47], [-6.284, 14.872, 17.477], [-5.337, 10.922, 17.514], [-2.908, 9.42, 17.567], [-7.807, 12.422, 17.428], [-2.341, 15.822, 17.519], [0.106, 14.284, 17.426], [-4.798, 17.286, 17.581], [-4.372, 15.289, 19.581], [-1.886, 13.881, 19.524], [0.67, 12.691, 19.613], [-5.803, 12.848, 19.528], [-3.319, 11.439, 19.578], [-0.73, 10.215, 19.606], [-6.975, 10.254, 19.65], [-4.534, 8.844, 19.656], [-1.941, 7.636, 19.549], [-3.847, 13.365, 21.683], [-1.302, 12.092, 21.683], [-6.392, 14.637, 21.683], [-5.12, 10.819, 21.683], [-2.574, 9.547, 21.683], [-7.665, 12.092, 21.683], [-2.574, 15.91, 21.683], [-0.029, 14.637, 21.683], [-5.12, 17.182, 21.683], [-4.483, 15.274, 23.72], [-1.938, 14.001, 23.72], [0.607, 12.728, 23.72], [-5.756, 12.728, 23.72], [-3.211, 11.456, 23.72], [-0.665, 10.183, 23.72], [-7.028, 10.183, 23.72], [-4.483, 8.91, 23.72], [-1.938, 7.638, 23.72]]}, "notes_on_the_results": {"known_limit": "There is no Hubbard U, and no spin unless the metal is a magnet, so the oxide's metal ions at the cut face may be poorly described. "}, "run_times": ["search of a film's placings with PET-MAD (111 atoms): 97 s on 16 vCPUs (Intel Xeon).", "r²SCAN+rVV10 relaxation of a slab, 5 runs (36 to 111 atoms): 47 to 685 s each on 16 vCPUs (AMD EPYC, Intel Xeon)."]}